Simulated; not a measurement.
{"formula": "Ag2HgSnTe2S2", "space_group": "C2", "property": "point defect", "of": {"defect": "interstitial H"}, "method": {"name": "HSE06 supercell at one k-point, with the atoms held where r²SCAN+rVV10 left them after a search in PBEsol, and corrected for its size", "program": "VASP 6.6.1, with our DFT code for the band gap and the permittivities, and pydefect 0.10.1 for the correction", "known_error": "Hydrogen's levels were 0.09 eV from measured ones on average in eight semiconductors."}, "notes": ["Charges from +1 to −1 were calculated, in a supercell of 48 atoms whose images lie 11.4 Å apart. There, at one mean-value k-point, away from Γ, VASP relaxed twelve defect structures with PBEsol, and then, with r²SCAN+rVV10, the best at each charge that the defect held. A relaxation stops, often at its first step in the second functional, once it is predicted to gain under 4 meV more in the first or 8 meV in the second, and that gain is counted. One that runs out of steps may have up to 50 meV left. The size correction (after Kumagai and Oba) uses a static permittivity of 13.5 to 17.2 by axis, from our DFT code's perturbation theory with r²SCAN. That functional gives this crystal a direct gap of only 0.26 eV, so the permittivity is a rough one, from a coarse k-mesh that avoids the points of high symmetry.", "A shallow level's depth isn't the hybrid's own, since the model takes its mass and permittivity from the study in r²SCAN.", "The remaining notes are on the crystal's structure and ground state.", "The ground state's two gaps alone don't show whether spin–orbit coupling has inverted the bands.", "r²SCAN+rVV10 puts Cu's and Ag's filled d levels too high, so such a compound's gap is typically 0.6 to 1.1 eV too narrow, and can close."], "caution": "Some of these results are doubtful; see the notes after them.", "structure": {"cell": {"a": 13.695, "b": 6.025, "c": 6.037, "beta": 115.1}, "sites": [["Ag", "4c", 0.247, 0, 0.3164], ["Hg", "2a", 0, 0.5451, 0], ["Sn", "2b", 0, 0.0584, 0.5], ["Te", "4c", 0.1405, 0.7852, 0.8666], ["S", "4c", 0.1143, 0.2687, 0.3588]], "relaxed_in": "r²SCAN+rVV10", "starting_structure": "a calculated one from the Open Quantum Materials Database"}, "values": {"host_band_gap_eV": 0.65, "stable_charges": [1, 0], "transition_levels": [{"charges": "+1/0", "above_valence_band_eV": 0.65, "below_conduction_band_eV": 0.0, "kind": "shallow donor"}]}, "ground_state": {"method": "r²SCAN+rVV10", "program": "our DFT code", "energy_above_hull_meV_per_atom": 59, "magnetic_order": "none"}, "notes_on_the_results": {"notes": ["VASP then ran HSE06 on two of the defect's structures and on the perfect cell, with the atoms held. Those are the states that were stable in r²SCAN or might become so, and the hybrid hasn't tested any other charge. The valence-band top is the perfect cell's highest level, moved by r²SCAN's step from its k-point to the true top, and the gap of 0.7 eV is HSE06's by our DFT code. These values leave out spin–orbit coupling, which narrows the ground state's gap by 0.07 eV.", "As the Fermi level rises through the gap, the defect's charge goes from +1 to 0. (+1/0) is shallow: no deeper state of its electron was found, and a hydrogen-like model with a calculated band mass of 0.1 free-electron masses binds it by under 0.01 eV. No negative state was found to be stable in the gap.", "Counting from the valence-band top, the study from r²SCAN+rVV10's energies, in the same gap, has (+1/0) shallow, under 0.01 eV from the conduction-band bottom by a hydrogen-like model.", "At a charge of +1, it has 1 S at 1.34 Å, and one Ag atom has moved 1.1 Å away from it.", "In HSE06 some of the charge is in a band at a charge of 0, so that state is left out.", "These further numbers aren't settled. A state at a charge of 0 isn't counted, since some of the charge is in a band. If it is counted, then by HSE06's own states, at +1 and 0, (+1/0) lies 0.84 eV inside the conduction band. The energy of so spread an electron depends on the cell. At its one k-point, the perfect crystal's lowest empty level lies 0.95 eV above the conduction-band bottom, and the electron gains up to 0.10 eV by exchange with itself.", "Only its likeliest places were calculated, so a lower one may have been missed. With so narrow a gap in r²SCAN the bands are far from parabolic, so the band mass is rough, and so is a shallow level's depth. Only the nearest neighbours are listed, so longer bonds may be left out."]}, "run_times": {"this_property": ["Our DFT code, r²SCAN single point, 2 runs (8 atoms): 6 s (48 k-points) and 18 s (200 k-points) on 4 vCPUs (AMD EPYC).", "Our DFT code, r²SCAN single point with band energies (8 atoms, 96 k-points, bands at 194 k-points): 19 s on 16 vCPUs (AMD EPYC).", "Our DFT code, r²SCAN single point with band energies, 3 runs (8 atoms, 96 k-points): from 13 s (bands at 6 k-points) to 19 s (bands at 16 k-points) on 4 vCPUs (AMD EPYC), summing to 48 s.", "Our DFT code, HSE06 single point with band energies, 2 runs (8 atoms, 75 k-points): 2.7 min (bands at 5 k-points) and 2.9 min (bands at 2 k-points) on 16 vCPUs.", "Our DFT code, HSE06 single point (8 atoms, 75 k-points): 60 s on 16 vCPUs (AMD EPYC).", "Our DFT code, r²SCAN single point with band energies (8 atoms, 75 k-points, bands at 4 k-points): 10 s on 4 vCPUs (AMD EPYC 9R45).", "Our DFT code, r²SCAN DFPT permittivity and Born charges with their ground state (8 atoms, 48 k-points): 8.1 min on 4 vCPUs (Intel Xeon 6975P-C).", "Our DFT code, r²SCAN DFPT Γ-point phonons with their ground state (8 atoms, 48 k-points): 46 min on 4 vCPUs (AMD EPYC).", "pydefect, finite-size charge corrections, 14 runs: 2 to 3 s each on 4 vCPUs, summing to 32 s.", "Its runs, timed or not, include those on the perfect crystal, and the semilocal search for the defect's structures."]}}